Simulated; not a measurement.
{"formula": "Co2RuGa4", "space_group": "I4/mmm", "property": "optical response and colour of a metal", "method": {"name": "r²SCAN", "program": "dft", "known_error": "In our tests on 21 metals, its reflectance near 633 nm missed the measured one by 4 percentage points in the median, but by 19 to 28 in copper, TiN and AuAl₂, and in an earlier test by 38 in VN."}, "notes": ["The spectrum is that of independent particles, without local fields or spin–orbit coupling. The free electrons' damping isn't calculated, but taken as 0.1 eV. The transitions between bands are smeared by 0.1 eV, and their lifetimes, which would smooth peaks and dips, are left out.", "A reflectance is a flat surface's at normal incidence, and the colour is that of its mirror reflection in daylight. They and ε are means over polarisations. The film is free-standing and has that mean ε, and the sunlight is AM1.5G. The sphere is far smaller than the wavelength, and a value for a range is a mean over photon energy.", "These are the figures of the magnetic order that is given, and can change much with that order. The plasma energy and colour can be far off if the moments are false.", "The lowest plasmon is taken as the first energy at which ε₁ rises through zero with an ε₂ under 2, or under 5 if that zero is sharp. The strongest peak of energy loss can lie far higher. Over 8 eV ε₁ often grazes zero, so the plasmon can be many eV wide, and another zero could have counted. Its energy hasn't been tested against measurement.", "The remaining notes are on the crystal's structure and ground state.", "r²SCAN puts the magnetic metals Cr, Fe and Co too low in energy beside many of their compounds, so one that has been made can seem unstable, most of all where that element is among its competing phases.", "r²SCAN can give a metal moments that are too large, or that the real one lacks, and can choose the wrong order."], "caution": "The crystal's structure or ground state is in some doubt; see the notes after the results.", "values": {"unscreened_plasma_energy_of_free_electrons_eV": 3.85, "least_unscreened_plasma_energy_over_polarisations_eV": 3.57, "polarisation_of_plasmon_and_onset": "along c", "lowest_plasmon_eV": 17.91, "interband_onset_eV": null, "reflectance_percent": {"450 nm": 38, "550 nm": 57, "633 nm": 61, "650 nm": 61}, "permittivity_at_633_nm": {"ε1": -7.1, "ε2": 17}, "interband_ε2": {"0.5 eV": 72, "0.75 eV": 38, "1 eV": 34, "1.25 eV": 25, "1.5 eV": 26, "2 eV": 16, "3 eV": 6.0, "5 eV": 10}, "plasmonic_quality_−ε1/ε2_at_633_nm": 0.41, "colour_CIELAB": {"L*": 80, "a*": -4, "b*": 19, "C*": 19}, "sunlight_absorbed_by_an_opaque_piece_percent": 42, "daylight_through_a_10_nm_film_percent": 33, "width_of_hyperbolic_range_eV": 0.0, "absorption_of_a_small_sphere_in_water_um2_per_um3": {"400 to 700 nm": 26, "700 to 1350 nm": 5.2}, "mean_interband_ε2_from_800_to_2500_nm": 35}, "structure": {"cell": {"a": 5.74, "c": 5.818}, "sites": [["Co", "4c", 0, 0.5, 0], ["Ru", "2a", 0, 0, 0], ["Ga", "8f", 0.25, 0.25, 0.25]], "relaxed_in": "r²SCAN", "starting_structure": "a calculated one from the Alexandria database"}, "ground_state": {"method": "r²SCAN", "program": "dft", "energy_above_hull_meV_per_atom": 84, "magnetic_order": "ferrimagnetic", "kind_of_order_is_decided_in_this_method": false}, "notes_on_the_results": {"notes": ["The free electrons' plasma energy is 3.85 eV (3.6 across c and 4.4 along c). The plasmon is given for light polarised along c, where the crystal conducts best. That polarisation's ε₁ first rises through zero at 2.87 eV, but with an ε₂ of 6.2 that is too damped to count as a plasmon. The lowest zero that is sharp, or has little loss, is the plasmon at 17.91 eV.", "Up to 8 eV, the mean ε₂ of the transitions between bands has a local peak of 13 at 6.3 eV. For light polarised along c, the ε₂ of the transitions between bands is already over 1 at 0.3 eV, the lowest energy that is looked at, so no onset is given. A clear window, in which it stays under 1 just above the plasmon, is looked for only where the plasmon lies under 5 eV.", "At 633 nm, depending on the polarisation, it reflects 60% across c and 63% along c, a contrast of 4 points by the unrounded values.", "Between 0.5 and 5 eV, a small sphere of it in water absorbs with its most prominent peak at 2.72 eV, where its cross-section for each volume is 40 μm² per μm³ and ε is −1.5 + 6.4i for the polarisation that absorbs most. The sphere's plasmon needs ε₁ near −3.5 and a small ε₂.", "From 6.28 eV to 6.46 eV, ε₁ is negative for one polarisation and positive for another, and that is the widest of several such stretches. But to count as hyperbolic it has to be larger in size than ε₂ in both, and no such range is 0.05 eV wide. Within that stretch it comes nearest at 6.33 eV, where ε is 0.93 + 13i across c and −1.0 + 13i along c.", "The remaining notes are on the crystal's structure and ground state.", "The magnetic order is undecided, since the lowest states are too close to rank with confidence."]}, "run_times": {"this_property": ["r²SCAN single point with independent-particle optics (7 atoms, 864 k-points, 100 bands, k·p interpolation between the k-points, spin-polarised): 74 s on 4 vCPUs (AMD EPYC)."]}}